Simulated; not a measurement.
{"formula": "Y3Zr2TaN6", "space_group": "C2/m", "property": "Bader charges", "method": {"name": "r²SCAN, with Bader's analysis of the density", "program": "our DFT code", "known_error": "In our tests on over 100 crystals, our DFT code's and VASP's mean charges of an element differed by 0.01 e in the median, and by about 0.3 e at most, in perchlorates, where our DFT code's match a calculation with all the electrons."}, "notes": ["A Bader charge is not an oxidation state: in a salt it's usually smaller, and in an alloy it also counts how the atoms share the space.", "Our own script averages the atoms' charges, and gives any maximum of the density on a bond between two like atoms of a non-metal or metalloid to those atoms.", "Electrons between the atoms, as in an electride, count as an atom's unless the density has a maximum there.", "The values leave out spin–orbit coupling."], "structure": {"cell": {"a": 5.7, "b": 9.87, "c": 5.778, "beta": 109.22}, "sites": [["Y", "2a", 0, 0, 0], ["Y", "4g", 0, 0.3326, 0], ["Zr", "4h", 0, 0.1668, 0.5], ["Ta", "2d", 0, 0.5, 0.5], ["N", "4i", 0.2508, 0, 0.7283], ["N", "8j", 0.2379, 0.3373, 0.726]], "relaxed_in": "r²SCAN", "starting_structure": "a calculated one from the Alexandria database"}, "values": {"mean_charges_e": {"Y": 1.79, "Zr": 2.08, "Ta": 2.17, "N": -1.95}, "mean_basin_volumes_Å3": {"Y": 12.8, "Zr": 11.5, "Ta": 11.6, "N": 13.4}}, "ground_state": {"method": "r²SCAN", "program": "our DFT code", "energy_above_hull_meV_per_atom": 45, "magnetic_order": "none"}, "run_times": {"this_property": ["Our DFT code, r²SCAN single point with Bader charges (12 atoms, 576 k-points): 13 s on 16 vCPUs (AMD EPYC)."]}}